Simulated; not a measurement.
{"formula": "KMgP3O9", "space_group": "P-6c2", "property": "Seebeck coefficient against doping and temperature", "of": {"carriers": "holes"}, "method": {"name": "Boltzmann equation at a constant relaxation time, on r²SCAN's bands with spin–orbit coupling", "program": "The DFT code and BoltzTraP2 26.3.1", "known_error": "In our only tests with gaps over 1 eV in r²SCAN, on three oxides and TiCoSb, whose gaps reach 2.2 eV, it fell short of all 14 measured coefficients, typically by a third. Our checks add no k-points between the lines that a note describes, so a value can occasionally be off by several times what they show, above all where many bands cross near an edge, as in a supercell."}, "notes": ["Each mass is that of one parabolic band with as many holes and the same conductivity or Seebeck coefficient.", "The values without an axis are for grains of all orientations side by side.", "While one sign of carrier conducts, the coefficient depends on how the relaxation time changes with energy, and not on its length. The second set of values has scattering in proportion to the density of states, which in doped crystals missed measurements by more, nearly always falling short, and sometimes had the wrong sign.", "Doping only moves the Fermi level in the static crystal's bands, which is crude at 10²¹ per cm³. Phonon drag and polarons are left out, and whether the crystal can be so doped or so heated isn't calculated.", "The remaining notes are on the crystal's structure and ground state.", "A real form can lie above another if it is made at high pressure or temperature. DFT can also misrank two forms, as r²SCAN puts rutile above anatase, and hcp Co above bcc.", "The gap in r²SCAN is typically 20 to 30% too narrow, by our tests."], "caution": "Some of these results are doubtful; see the notes after them.", "values": {"net_doping_per_cm3": [1e+18, 1e+19, 1e+20, 1e+21], "seebeck_coefficient_microvolt_per_K": {"300 K": [708, 510, 311, 113], "600 K": [762, 563, 365, 167], "900 K": [794, 596, 398, 200]}, "seebeck_coefficient_with_scattering_by_density_of_states_microvolt_per_K": {"300 K": [709, 511, 312, 111], "600 K": [748, 550, 351, 146], "900 K": [772, 573, 374, 172]}, "seebeck_coefficient_by_axis_microvolt_per_K": {"a": {"300 K": [699, 500, 302, 103], "600 K": [755, 556, 358, 162], "900 K": [796, 598, 400, 205]}, "c": {"300 K": [712, 513, 314, 116], "600 K": [764, 566, 367, 168], "900 K": [794, 595, 397, 198]}}, "conductivity_over_relaxation_time_1e18_per_ohm_m_s": {"300 K": [0.0083, 0.083, 0.83, 7.7], "600 K": [0.0071, 0.071, 0.71, 6.6], "900 K": [0.0058, 0.058, 0.58, 5.4]}, "conductivity_over_relaxation_time_by_axis_1e18_per_ohm_m_s": {"a": {"300 K": [0.0036, 0.036, 0.35, 3.1], "600 K": [0.0028, 0.028, 0.28, 2.5], "900 K": [0.0023, 0.023, 0.23, 2.1]}, "c": {"300 K": [0.018, 0.18, 1.8, 17], "600 K": [0.016, 0.16, 1.6, 15], "900 K": [0.013, 0.13, 1.3, 12]}}, "fermi_level_below_the_valence_band_top_eV": {"300 K": [-0.16, -0.1, -0.04, 0.04], "600 K": [-0.36, -0.24, -0.12, 0.02], "900 K": [-0.58, -0.41, -0.23, -0.03]}, "conductivity_mass_in_electron_masses": {"300 K": [3.4, 3.4, 3.4, 3.7], "600 K": [4.0, 4.0, 4.0, 4.3], "900 K": [4.8, 4.8, 4.9, 5.2]}, "seebeck_mass_in_electron_masses": {"300 K": [5.3, 5.3, 5.2, 4.2], "600 K": [4.0, 4.0, 3.9, 3.6], "900 K": [3.4, 3.4, 3.4, 3.2]}, "highest_power_factor_over_relaxation_time_1e10_W_per_m_K2_s": {"300 K": 12, "600 K": 19, "900 K": 21}, "doping_at_that_power_factor_per_cm3": {"300 K": 5e+20, "600 K": 8e+20, "900 K": 1e+21}, "seebeck_coefficient_at_that_power_factor_microvolt_per_K": {"300 K": 178, "600 K": 183, "900 K": 200}, "gap_of_these_bands_eV": 5.83}, "structure": {"cell": {"a": 6.623, "c": 9.822}, "sites": [["K", "2a", 0, 0, 0], ["Mg", "2c", "1/3", "2/3", 0], ["P", "6k", 0.4416, 0.049, 0.25], ["O", "6k", 0.4275, 0.2839, 0.25], ["O", "12l", 0.0741, 0.4115, 0.12]], "relaxed_in": "r²SCAN", "starting_structure": "a measured one from the Crystallography Open Database"}, "ground_state": {"method": "r²SCAN", "program": "dft", "energy_above_hull_meV_per_atom": 6, "magnetic_order": "none"}, "notes_on_the_results": {"notes": ["The bands have a gap of 5.83 eV, against a gap of 5.83 eV without spin–orbit coupling.", "Within 0.3 eV of their top, the valence bands have maxima at M (one valley), at K (2 valleys, 0.14 eV lower), at L (3 valleys, in one spin–orbit branch, 0.20 eV lower), at M (3 valleys, 0.27 eV lower) and further off at other points. Valleys with a barrier of under 15 meV between them count as one. Where the coupling parts the spins, a valley that is named for a point may lie beside it. Where two bands cross, the interpolation can make the crossing look like a valley.", "The sums count the calculated bands' states within 1.2 eV of the band edges, with BoltzTraP2's limit on the Fermi function's argument (fd._FD_XMAX) set to 60. For the second set, our script finds the mean squared velocity at each energy in bins of 0.005 meV, on up to eight randomly shifted k-meshes.", "BoltzTraP2 interpolated the bands from 171 k-points that symmetry leaves distinct, and misses further points near the edges by about 1 meV. The crystal's lattice planes lie up to 9.8 Å apart, so each k-point near a band edge was put on a line of 16 across the zone, at right angles to those planes. As a check, the sums were repeated with lines of half as many, and with a Fourier series that is smoother from one line to the next, each time with other random shifts. That changes the given tables of Seebeck coefficients and conductivities by 4% or less, with a coefficient's size taken as at least 86 μV/K and at most 500.", "The highest power factor is sought among the dopings of 10¹⁷ to 10²¹ per cm³ that give the coefficient the carriers' own sign, and leave the Fermi level within 0.5 eV of the gap. At 900 K it is still rising at one of those limits.", "The remaining notes are on the crystal's structure and ground state.", "The crystal lies 6 meV per atom above another structure of this formula, one from our own calculations in space group R3."]}, "run_times": {"this_property": ["r²SCAN+SOC single point with band energies, 2 runs (28 atoms, 48 k-points): 18 s (bands at 21 k-points) and 90 s (bands at 96 k-points) on 16 vCPUs (AMD EPYC).", "r²SCAN+SOC single point with band energies (28 atoms, 48 k-points, bands at 100 k-points): 4.7 min on 16 vCPUs (Intel Xeon).", "BoltzTraP2, band interpolation and Boltzmann transport, 3 runs (28 atoms, 24 bands): from 42 s (95 irreducible k-points) to 47 s (171 irreducible k-points) on 4 vCPUs (AMD EPYC), summing to 2.2 min.", "BoltzTraP2, band interpolation and search for valleys (28 atoms, 24 bands, 77 irreducible k-points): 2 s on 4 vCPUs (AMD EPYC).", "Together these used 1.9 vCPU-hours."]}}